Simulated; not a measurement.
{"series": "Crystals of M2(C7H10NO)2(Me)4 (C7H10NO is [O-]N=C1CC2CCC1C2; Me is [CH3-])", "what_changes": "the metal M, or the crystal's form", "about": "These values are gathered from the members' own records, and the series may have further members that aren't given here. A pair of members is compared in the methods that have both. The methods disagree on it if two put it in opposite orders, each by more than any stated margin, and it's otherwise too close to tell if one is within that margin. Signs are counted likewise. A percentage is null where the mean size is within the margin. Agreement between methods doesn't show that they're right.", "quantities": [{"quantity": "the static energy of sublimation, in kJ/mol", "methods_and_checks": ["Plane-wave PAW DFT in VASP 6.6.1, at 520 eV, without spin–orbit coupling. rev-vdW-DF2 relaxed the crystal, with its cell and in its starting symmetry unless a mode at Γ proved clearly unstable, and the free molecule. r²SCAN-D4, r²SCAN+rVV10 and, in all but the dearest crystals, PBE0-D4 are single points on those structures. The compound is taken to stay this crystal and to evaporate whole: melting, other crystal forms, the loss of a ligand and decomposition weren't calculated, so a value doesn't show that it can be sublimed. In a check against measurements, rev-vdW-DF2 met our marks for enthalpies and temperatures, but missed our mark for changes between like compounds. They're mostly halides, carbonyls, cyclopentadienyls and β-diketonates, with no amide or alkoxide. Some vibrations, single points and gases' shapes were redone after its first scores. On 69 measured crystals the enthalpy's mean error was 13% in rev-vdW-DF2, 13% in r²SCAN-D4, 19% in r²SCAN+rVV10 and 11% in PBE0-D4, with biases of +8%, +3%, +17% and +3%. Part of that is the measurements', as two of one compound differ by 13% on average, in the 39 that have several. In rev-vdW-DF2 the change between 92 like pairs was off by 14 kJ/mol (81% of its mean size), with the right sign in 40 of the 53 changes of 10 kJ/mol or more. On 29, the kelvins at which a measured pressure is reached were off by 8%, 12%, 8% and 12%, in that order of methods, and the pressures by a mean 1.0, 1.6, 1.0 and 1.7 powers of ten. For the 16 metal-organics, hypothetical packings included, log10 of the calculated pressure over the measured one averaged +1.2, +1.9, +0.1 and +2.4, and 9 M(acac)3's entropies of sublimation were 12 to 20% too high, which r²SCAN+rVV10's high enthalpies offset. Hypothetical packings were off by 24% in 25 enthalpies and 15% in 6 temperatures, in rev-vdW-DF2. The worst temperature, ZrBr4's, was off by -44%."], "members": [{"member": "Al2(C7H10NO)2(Me)4 in C2/c, COD 7006386", "rev-vdW-DF2": 153.7, "r²SCAN-D4": 137.8, "r²SCAN+rVV10": 157.3, "PBE0-D4": 132.5}, {"member": "Ga2(C7H10NO)2(Me)4 in C2/c, COD 7007897", "rev-vdW-DF2": 149.5, "r²SCAN-D4": 140.0, "r²SCAN+rVV10": 156.3, "PBE0-D4": 139.7}], "agreement": {"margin": 2.0, "all methods": {"on_each_member's_sign": {"agree": 2, "disagree": 0}, "on_each_pair's_order": {"agree": 0, "disagree": 1}}, "r²SCAN-D4 against rev-vdW-DF2": {"on_each_member's_sign": {"agree": 2, "disagree": 0}, "on_each_pair's_order": {"agree": 0, "disagree": 1}, "mean_difference": -12.7, "mean_absolute_difference_as_percent_of_the_mean_size": 8.4, "mean_absolute_difference_in_changes_between_members_as_percent_of_their_mean_size": 152.4}, "r²SCAN+rVV10 against rev-vdW-DF2": {"on_each_member's_sign": {"agree": 2, "disagree": 0}, "on_each_pair's_order": {"agree": 0, "disagree": 0, "too_close_to_tell": 1}, "mean_difference": 5.2, "mean_absolute_difference_as_percent_of_the_mean_size": 3.4, "mean_absolute_difference_in_changes_between_members_as_percent_of_their_mean_size": 76.2}, "PBE0-D4 against rev-vdW-DF2": {"on_each_member's_sign": {"agree": 2, "disagree": 0}, "on_each_pair's_order": {"agree": 0, "disagree": 1}, "mean_difference": -15.5, "mean_absolute_difference_as_percent_of_the_mean_size": 10.2, "mean_absolute_difference_in_changes_between_members_as_percent_of_their_mean_size": 271.4}}}]}